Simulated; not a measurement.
{"formula": "KZnP", "space_group": "P6_3/mmc", "property": "phonon spectrum", "method": {"name": "harmonic phonons by finite displacements in r²SCAN", "program": "The DFT code for the forces and phonopy 4.13 for the interpolation, with our own scripts for the force constants and sums", "known_error": "In our tests of r²SCAN on insulators without moments, the highest optical frequency at Γ, without any longitudinal shift, was typically 1.3% from the measured one (91 crystals) and the entropy at 298 K 1.2% (62), with nine in ten within about 6 and 4%, but one soft polar mode was 30% too low."}, "notes": ["The force constants are from frozen waves at 8 distinct wavevectors, on a superlattice that is at least 16 Å across.", "The LO–TO splitting is from Born charges and ε∞ found by perturbation theory with r²SCAN.", "The optical frequencies at Γ are without the shift of the longitudinal modes.", "The sums over the modes are given whether or not the crystal survives to each temperature, and leave out anharmonicity and thermal expansion.", "An instability between the calculated wavevectors could be missed, as could a weak one to a uniform strain.", "The Debye temperature is that of a Debye spectrum with the same mean frequency, and can lie far from the usual one, which rests on the sound waves.", "The dispersion's lines are in the reciprocal axes of the conventional cell, and run from Γ up to the wave that doubles the primitive cell. A point with * is interpolated, which is least sure for the lowest branches, and can make a real mode imaginary. At ζ = 0 the longitudinal modes have their shift for that direction.", "The remaining notes are on the crystal's structure and ground state.", "The gap in r²SCAN is typically 20 to 30% too narrow, by our tests."], "structure": {"cell": {"a": 4.061, "c": 10.148}, "sites": [["K", "2a", 0, 0, 0], ["Zn", "2c", "1/3", "2/3", 0.25], ["P", "2d", "1/3", "2/3", 0.75]], "relaxed_in": "r²SCAN", "starting_structure": "a measured one from the Crystallography Open Database"}, "values": {"has_imaginary_modes": false, "highest_frequency_cm-1": 368, "optical_frequencies_at_gamma_cm-1": [60, 60, 92, 93, 93, 108, 108, 149, 163, 166, 181, 323, 323, 323, 323], "highest_longitudinal_frequency_at_gamma_cm-1": 368, "frequencies_at_zone_boundary_cm-1": {"A": [38, 38, 38, 38, 63, 63, 102, 102, 102, 102, 155, 155, 200, 200, 323, 323, 323, 323], "M": [87, 91, 96, 101, 104, 115, 118, 118, 136, 137, 140, 158, 202, 208, 333, 334, 342, 343], "L": [93, 93, 100, 100, 103, 103, 118, 118, 134, 134, 152, 152, 206, 206, 333, 333, 343, 343]}, "dispersion_cm-1": {"(ζ, 0, 0)": {"ζ = 0": [0, 0, 0, 60, 60, 92, 93, 93, 108, 115, 149, 163, 166, 181, 323, 323, 323, 368], "ζ = 1/8*": [29, 40, 71, 72, 84, 91, 94, 108, 109, 120, 149, 155, 161, 178, 324, 325, 337, 366], "ζ = 1/4": [59, 69, 80, 89, 97, 111, 113, 122, 127, 145, 146, 155, 162, 171, 327, 328, 349, 359], "ζ = 3/8*": [83, 84, 89, 97, 100, 109, 116, 132, 135, 138, 148, 159, 187, 193, 331, 332, 346, 350], "ζ = 1/2": [87, 91, 96, 101, 104, 115, 118, 118, 136, 137, 140, 158, 202, 208, 333, 334, 342, 343]}, "(ζ, ζ, 0)": {"ζ = 0": [0, 0, 0, 60, 60, 92, 93, 93, 108, 115, 149, 163, 166, 181, 323, 323, 323, 368], "ζ = 1/6*": [67, 80, 85, 99, 105, 111, 122, 123, 132, 143, 152, 153, 165, 167, 329, 329, 349, 357], "ζ = 1/4": [87, 98, 104, 105, 110, 119, 129, 131, 134, 137, 146, 152, 186, 189, 322, 322, 357, 360], "ζ = 1/3*": [98, 98, 107, 120, 120, 121, 121, 125, 125, 140, 146, 146, 196, 196, 316, 316, 364, 366], "ζ = 1/2": [87, 91, 96, 101, 104, 115, 118, 118, 136, 137, 140, 158, 202, 208, 333, 334, 342, 343]}, "(0, 0, ζ)": {"ζ = 0": [0, 0, 0, 60, 60, 92, 93, 93, 108, 108, 151, 166, 181, 209, 323, 323, 323, 323], "ζ = 1/8*": [10, 10, 17, 58, 58, 90, 94, 94, 108, 108, 151, 164, 184, 209, 323, 323, 323, 323], "ζ = 1/4*": [20, 20, 34, 53, 53, 84, 96, 96, 107, 107, 152, 160, 189, 207, 323, 323, 323, 323], "ζ = 3/8*": [30, 30, 47, 47, 49, 75, 99, 99, 105, 105, 153, 157, 195, 204, 323, 323, 323, 323], "ζ = 1/2": [38, 38, 38, 38, 63, 63, 102, 102, 102, 102, 155, 155, 200, 200, 323, 323, 323, 323]}}, "density_of_states": {"bin_width_cm-1": 20, "percent_of_modes": [0, 0, 2, 5, 12, 19, 17, 11, 5, 5, 1, 0, 0, 0, 0, 1, 10, 9, 1]}, "mean_frequency_cm-1": 172, "mean_frequency_by_element_cm-1": {"K": 117, "Zn": 152, "P": 246}, "debye_temperature_of_the_mean_frequency_K": 329, "widest_gap_cm-1": 107, "branch_groups": [{"branches": 14, "range_cm-1": [0, 209], "kinetic_energy_percent": {"K": 43, "Zn": 38, "P": 19}}, {"branches": 4, "range_cm-1": [316, 368], "kinetic_energy_percent": {"P": 84, "Zn": 16}}], "zero_point_energy_meV_per_atom": 31.9, "vibrational_free_energy_meV_per_atom": {"50 K": 31, "100 K": 27, "200 K": 8, "298 K": -22, "600 K": -158, "1000 K": -397}, "vibrational_entropy_J_per_K_mol_atoms": {"50 K": 3.5, "100 K": 11.9, "200 K": 25.0, "298 K": 34.0, "600 K": 50.8, "1000 K": 63.4}, "isochoric_heat_capacity_J_per_K_mol_atoms": {"50 K": 7.9, "100 K": 15.9, "200 K": 21.5, "298 K": 23.2, "600 K": 24.5, "1000 K": 24.8}, "isochoric_specific_heat_at_298_K_J_per_g_K": 0.515, "mean_on_site_force_constant_N_per_m": {"K": 33, "Zn": 111, "P": 132}, "rms_displacement_along_one_axis_at_298_K_Å": {"K": 0.13, "Zn": 0.098, "P": 0.105}, "rms_displacement_along_one_axis_at_0_K_Å": {"K": 0.063, "Zn": 0.046, "P": 0.055}, "rms_displacement_by_axis_at_298_K_Å": {"K": {"c": 0.124, "perpendicular to c": 0.133}, "Zn": {"c": 0.112, "perpendicular to c": 0.091}, "P": {"c": 0.14, "perpendicular to c": 0.082}}}, "ground_state": {"method": "r²SCAN", "program": "dft", "energy_above_hull_meV_per_atom": 0, "magnetic_order": "none"}, "notes_on_the_results": {"notes": ["The zone's boundary is listed only where a wave doubles the cell. The softest mode there has 53% of its kinetic energy on Zn, 24% on P and 22% on K, and moves the atoms mostly perpendicular to c."]}, "run_times": {"this_property": ["r²SCAN single point, 7 runs (6 atoms, 256 k-points): 7 to 25 s each on 4 vCPUs (AMD EPYC), summing to 2.1 min.", "r²SCAN single point, 21 runs: from 11 s (12 atoms, 128 k-points) to 49 s (24 atoms, 64 k-points) on 16 vCPUs, summing to 7.4 min.", "r²SCAN DFPT permittivity and Born charges with their ground state (6 atoms, 192 k-points, 1,350-point k-mesh for the density and further k-points of its own for the field's response): 2.3 min on 4 vCPUs (AMD EPYC).", "phonopy, phonon spectrum and thermal properties from given force constants (6 atoms): 2 s on 4 vCPUs (AMD EPYC).", "phonopy, phonon density of states from given force constants (6 atoms): 2 s on 4 vCPUs (AMD EPYC).", "phonopy, phonon dispersion from given force constants (6 atoms): 2 s on 4 vCPUs (AMD EPYC).", "Together these used 2.3 vCPU-hours."]}}